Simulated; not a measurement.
{"formula": "NbCl4F", "space_group": "P-1", "property": "refractive index and optical absorption", "method": {"name": "r²SCAN+rVV10 by independent particles, moved to HSE06's gap, without excitons, local fields, phonons or spin–orbit coupling", "program": "dft", "known_error": "In our tests on three crystals of molecules or rare-gas atoms the refractive index was 6 to 9% too high, partly because their relaxed cells are denser than the measured ones."}, "notes": ["The onsets rest on HSE06's gap, which is too narrow in such crystals, and leave out excitons, which lower a real edge and so take back much of that error, or reverse it. In our two tests, that gap lay 0.3 and 0.4 eV above the measured edge of absorption.", "Coordinates of k are in the reciprocal axes of the conventional cell.", "The remaining notes are on the crystal's structure and ground state.", "In a crystal of molecules, the gap in r²SCAN+rVV10 was typically 35 to 45% narrower than by G₀W₀ in our tests."], "structure": {"cell": {"a": 8.148, "b": 8.935, "c": 9.76, "alpha": 76.66, "beta": 67.78, "gamma": 69.58}, "sites": [["Nb", "2i", 0.0242, 0.2914, 0.2749], ["Nb", "2i", 0.2441, 0.23, 0.8247], ["Cl", "2i", 0.0367, 0.807, 0.1392], ["Cl", "2i", 0.1105, 0.645, 0.4885], ["Cl", "2i", 0.1747, 0.0297, 0.3236], ["Cl", "2i", 0.2303, 0.7571, 0.7375], ["Cl", "2i", 0.2775, 0.383, 0.219], ["Cl", "2i", 0.3549, 0.2144, 0.576], ["Cl", "2i", 0.377, 0.9734, 0.9023], ["Cl", "2i", 0.4683, 0.3321, 0.826], ["F", "2i", 0.0997, 0.472, 0.7974], ["F", "2i", 0.1231, 0.2764, 0.0471]], "relaxed_in": "r²SCAN+rVV10", "starting_structure": "a measured one from the Crystallography Open Database"}, "values": {"refractive_index_at_long_wavelengths": 1.98, "electronic_permittivity": 3.94, "refractive_index_at_589_nm": 2.09, "refractive_index_at_589_nm_by_polarisation": {"at 29° from c": 1.99, "at 42° from b": 2.0, "at 15° from a": 2.26}, "birefringence_at_long_wavelengths": 0.213, "birefringence_at_589_nm": 0.266, "abbe_number": 12, "onset_of_direct_absorption_at_1_per_μm_eV": 3.78, "onset_above_band_gap_eV": 0.08, "onset_of_direct_absorption_at_10_per_μm_eV": 3.93, "direct_absorption_at_589_nm_per_μm": 0, "efficiency_of_an_ideal_solar_cell_0.5_μm_thick_by_direct_absorption_percent": 0.4}, "ground_state": {"method": "r²SCAN+rVV10", "program": "dft", "energy_above_hull_meV_per_atom": 0, "magnetic_order": "none"}, "notes_on_the_results": {"notes": ["Every transition is moved up by 0.85 eV, which makes the least direct gap 3.72 eV, as in HSE06. That is also its band gap, to within 0.02 eV.", "The transition across r²SCAN+rVV10's least direct gap, at a point near k = (0.53, 0.13, 0.37), is weak: its Kane energy 2|p|²/m is 0.05 eV, as a mean over polarisations. That is summed over the 2 transitions within about 0.03 eV of the lowest. The first transition at that point whose mean Kane energy is 1 eV or more lies 0.41 eV higher.", "The polarisations' onsets lie close together: their spread, from where one reaches 1 per μm to where all do, is 0.08 eV.", "Up to 11 eV, the mean ε₂, smoothed by 0.1 eV, has peaks of 9.4 at 4.2 eV, 2.7 at 7.3 eV, 5.1 at 8.7 eV and 1.8 at 10.3 eV.", "The remaining notes are on the crystal's structure and ground state.", "Its volume ends 5% smaller than in the measured structure from which it began. The calculation leaves out thermal and zero-point expansion."]}, "run_times": {"this_property": ["HSE06 single point with band energies (24 atoms, 18 k-points, bands at 8 k-points): 46 s on 32 vCPUs (Intel Xeon).", "r²SCAN+rVV10 single point with independent-particle optics (24 atoms, 36 k-points, 227 bands, k·p interpolation between the k-points): 73 s on 16 vCPUs (Intel Xeon).", "r²SCAN+rVV10 single point with independent-particle optics (24 atoms, 36 k-points, 1 k-point for the optics, 69 empty bands): 57 s on 16 vCPUs (Intel Xeon).", "Together these used 59 vCPU-minutes."]}}